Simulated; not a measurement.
{"material": "amorphous SiO₂/largely crystalline HfO₂ with an oxide layer of 50% Ra and 50% Yb", "family": "dipole layers between amorphous silica and largely crystalline hafnia", "design": {"dopant": "Yb", "codopant": "Ra", "share": 50}, "added_cations_1e14_per_cm2": {"Ra": 3.63, "Yb": 3.63}, "method": "Learned potentials made this structure. NEP89 quenched the two films, and PET-MAD relaxed them, and then, with every mass set to 25 u, melted the middle of the stack at 5000 K, held it at 3200 K for 4.5 ps, cooled it to 1400 K in 9 ps and then to 100 K, and relaxed it. r²SCAN in VASP at 420 eV (PAW, Γ point, dipole correction) then relaxed it for up to 12 steps, towards 0.12 eV/Å. Atoms tagged 0 stayed where the potentials put them, and those tagged 2 moved as one body. A threshold shift is the vacuum step of a blank, which is the same stack with a layer of HfO₂, less this stack's. The learned potential is poor for open 4f shells, so it melted Lu in place of Yb, and only the DFT relaxation tells the two apart. There Yb is trivalent, with its 4f electrons held in the core, so their levels are left out of the gap. Our DFT code has no PAW file of Eu, Gd or Yb with 4f in the core, so VASP calculated these cells. The undoped ones are our DFT code's.", "check_against_measurements": "This method missed its check: for six elements, differences between mean shifts were 0.32 V off, where 0.25 was allowed and predicting no change gives 0.44. That supports a large change's direction, and not its size. The other quantities are unchecked. No measured shift was compared for Ra. No measured shift was compared for Yb.", "limits": "There is no silicon channel, gate metal or fixed charge, and the layer was put at the interface by hand. The potentials have no explicit long-range electrostatics. PET-MAD's energies favour large dipoles more than r²SCAN's do, so it probably exaggerates differences between layers. The slab's free faces can set its gap. The melt's height is fixed by an assumed volume for each oxide, which the added thickness mostly repeats.", "note": "This is one small glass. Its step scatters from glass to glass by 0.6 to 1.2 V, depending on the layer, so only the mean of many is a prediction. A state's shares are of its weight inside VASP's PAW spheres, and another division would give other shares.", "zero_of_the_shifts": "The blank only adds HfO₂ to HfO₂, which should shift nothing, yet its vacuum step lies 0.26 ± 0.05 V from that of the stack with no layer, for an unknown cause. So the zero of these shifts is unsure by about that much, and those from the blank were mostly more negative than the measured ones.", "threshold_shift_of_all_cells_V": {"mean": -0.791, "standard_error": 0.085, "cells": 128, "mean_from_the_stack_with_no_layer": -0.526}, "r2SCAN": {"vacuum_step_hafnia_less_silica_eV": -1.841, "slab_gap_eV": 3.746, "highest_filled_state_shares": {"O": 0.94, "Si": 0.01, "Hf": 0.01, "Ra": 0.02, "Yb": 0.02}, "lowest_empty_state_shares": {"O": 0.17, "Si": 0.0, "Hf": 0.83, "Ra": 0.01, "Yb": 0.0}, "threshold_shift_V": 0.064, "largest_force_left_eV_per_angstrom": 0.118, "dopants": {"Ra": {"effective_coordination_number": 6.3, "oxygen_bond_angstrom": 2.86, "share_of_its_oxygens_on_Si": 0.2, "share_of_its_oxygens_on_Hf": 0.96}, "Yb": {"effective_coordination_number": 5.25, "oxygen_bond_angstrom": 2.201, "share_of_its_oxygens_on_Si": 0.41, "share_of_its_oxygens_on_Hf": 0.65}}, "Si_O_Si_bridges": 43, "oxygens_on_one_Si": 10, "O_O_bonds": 0}, "structure_from_the_learned_potentials": {"cell_angstrom": [10.5, 10.5, 30.0], "elements": "O O Si O Si Si Si O O O O Si O O O O O O O Si O Si O Si O Si Si O O Si O Si O O O O O Si O O Si O Si Si O O Si O O O O Si Si O O O Si O Si O O O O O O O O Si O Si Si O O O O O Hf O O Hf Hf Hf O O Hf O O O O O Hf O O Hf Hf Hf Hf O O O O O Hf O Hf O O O Hf O O O O O O O Hf Hf Hf Hf Hf O Hf Hf O O O O O O Hf O O Hf O O O Hf O O Hf O O O O O O Ra O O O Ra Ra Yb O O Ra Yb O Yb Yb O", "tags": "101011100100100101101010100100100100001110111010000001001110011101100010112121111111211222211212121111211221211222221111112121111111211112211111111111111111111111", "positions_angstrom": [[3.595, 1.177, 10.006], [4.858, 1.587, 7.679], [5.007, 6.862, 9.588], [4.294, 5.002, 6.757], [0.777, 3.385, 11.173], [2.637, 0.848, 11.253], [2.961, 5.587, 11.344], [9.667, 4.363, 6.161], [8.791, 8.791, 8.305], [1.381, 1.85, 11.206], [9.619, 6.216, 7.825], [8.195, 3.984, 6.782], [4.338, 5.706, 10.519], [8.882, 0.385, 5.21], [7.023, 5.058, 6.426], [10.265, 3.409, 9.924], [2.601, 3.229, 5.945], [3.319, 4.163, 20.064], [7.868, 2.48, 10.696], [2.325, 1.642, 6.046], [2.307, 7.065, 11.151], [7.65, 1.052, 6.056], [1.625, 5.409, 14.857], [9.894, 7.629, 8.561], [3.983, 4.302, 15.286], [5.708, 5.776, 7.014], [1.197, 8.036, 6.285], [9.975, 6.383, 12.554], [0.794, 8.129, 7.883], [0.125, 5.529, 6.731], [5.719, 8.007, 10.519], [8.999, 10.402, 8.31], [2.305, 1.253, 7.649], [7.157, 6.059, 17.232], [0.942, 1.291, 5.303], [7.701, 0.554, 7.608], [5.988, 5.991, 8.601], [3.509, 1.893, 8.556], [7.062, 10.261, 11.125], [7.994, 7.706, 11.646], [2.782, 4.464, 14.26], [0.524, 9.231, 5.433], [6.684, 8.732, 11.668], [2.588, 1.35, 14.043], [10.484, 3.644, 12.523], [8.339, 3.732, 8.379], [2.569, 8.408, 12.018], [3.242, 3.494, 8.565], [4.696, 9.592, 7.122], [5.389, 7.23, 6.352], [7.774, 2.646, 6.003], [4.857, 0.524, 6.421], [4.173, 8.086, 7.03], [8.434, 5.177, 10.661], [3.883, 7.493, 8.523], [3.593, 0.827, 5.437], [8.678, 3.719, 9.946], [3.979, 8.633, 12.624], [9.09, 6.559, 11.244], [1.544, 5.079, 7.391], [6.196, 0.616, 5.522], [9.051, 0.902, 12.494], [1.954, 4.446, 10.84], [10.018, 7.334, 10.138], [0.556, 6.672, 5.664], [9.219, 0.38, 9.857], [1.114, 0.644, 13.891], [10.387, 0.167, 5.79], [2.803, 8.039, 6.169], [2.924, 4.26, 7.16], [8.228, 0.92, 11.07], [10.269, 0.291, 7.4], [5.124, 6.229, 21.313], [8.494, 1.085, 21.926], [6.104, 4.574, 22.966], [4.336, 2.602, 17.476], [1.83, 6.32, 23.943], [5.759, 4.574, 18.718], [9.58, 8.677, 14.264], [8.785, 4.582, 19.873], [5.487, 5.094, 16.35], [0.298, 6.877, 14.342], [3.293, 5.172, 12.889], [8.461, 8.084, 22.029], [9.515, 1.071, 23.721], [4.257, 10.094, 17.674], [1.141, 0.261, 17.385], [6.103, 1.073, 22.974], [8.301, 2.821, 24.068], [3.159, 8.072, 23.905], [6.992, 6.326, 22.348], [1.466, 8.27, 13.231], [10.196, 3.427, 16.025], [1.83, 9.817, 23.947], [4.077, 8.027, 22.074], [6.993, 2.822, 22.349], [1.513, 2.88, 20.146], [8.299, 6.316, 24.064], [6.293, 8.24, 18.603], [9.399, 5.718, 18.256], [5.8, 6.491, 15.023], [7.333, 9.936, 20.331], [9.516, 4.572, 23.708], [3.428, 1.233, 19.867], [4.996, 2.892, 19.311], [3.155, 1.069, 23.894], [0.078, 2.813, 23.005], [6.189, 1.2, 18.955], [6.993, 9.823, 22.352], [8.499, 4.654, 21.959], [2.746, 6.356, 22.091], [8.298, 9.817, 24.074], [0.077, 6.319, 23.008], [0.077, 9.817, 23.016], [6.102, 8.073, 22.975], [0.79, 4.566, 24.781], [3.994, 4.607, 22.029], [4.025, 1.058, 22.08], [5.31, 9.791, 19.362], [8.644, 4.637, 16.611], [5.375, 6.526, 19.195], [8.843, 0.442, 18.063], [9.515, 8.072, 23.717], [8.202, 7.51, 18.195], [3.157, 4.573, 23.893], [1.076, 7.818, 15.984], [1.624, 2.726, 18.117], [2.674, 9.791, 22.09], [8.812, 3.174, 18.295], [4.05, 8.096, 19.938], [3.003, 1.121, 17.455], [5.053, 9.882, 21.447], [0.789, 1.072, 24.79], [10.25, 1.855, 17.452], [7.468, 6.281, 20.099], [8.003, 8.594, 16.469], [10.446, 1.531, 19.873], [1.829, 2.818, 23.941], [0.788, 8.066, 24.788], [5.036, 2.797, 21.482], [8.212, 1.185, 19.772], [9.152, 6.037, 15.244], [7.399, 3.012, 20.377], [2.53, 2.722, 22.045], [6.503, 8.849, 13.277], [3.325, 0.893, 15.395], [3.421, 1.071, 12.676], [1.675, 5.757, 17.778], [7.005, 3.699, 15.95], [9.512, 0.98, 15.692], [2.133, 2.932, 14.106], [0.71, 9.447, 20.21], [3.854, 8.344, 15.151], [10.224, 2.353, 14.105], [0.265, 4.37, 20.213], [4.264, 6.353, 17.525], [6.755, 1.013, 16.108], [10.109, 9.375, 16.392], [9.993, 8.308, 18.331], [7.599, 7.584, 14.627], [10.454, 9.769, 12.716], [1.961, 9.821, 11.278]]}, "structure_after_r2SCAN": {"cell_angstrom": [10.5, 10.5, 30.0], "elements": "O O Si O Si Si Si O O O O Si O O O O O O O Si O Si O Si O Si Si O O Si O Si O O O O O Si O O Si O Si Si O O Si O O O O Si Si O O O Si O Si O O O O O O O O Si O Si Si O O O O O Hf O O Hf Hf Hf O O Hf O O O O O Hf O O Hf Hf Hf Hf O O O O O Hf O Hf O O O Hf O O O O O O O Hf Hf Hf Hf Hf O Hf Hf O O O O O O Hf O O Hf O O O Hf O O Hf O O O O O O Ra O O O Ra Ra Yb O O Ra Yb O Yb Yb O", "tags": "101011100100100101101010100100100100001110111010000001001110011101100010112121111111211222211212121111211221211222221111112121111111211112211111111111111111111111", "positions_angstrom": [[3.584, 1.163, 9.996], [4.858, 1.587, 7.679], [4.988, 6.857, 9.586], [4.294, 5.002, 6.757], [0.747, 3.428, 11.104], [2.555, 0.867, 11.203], [2.937, 5.6, 11.338], [9.667, 4.363, 6.161], [8.791, 8.791, 8.305], [1.323, 1.89, 11.066], [9.619, 6.216, 7.825], [8.195, 3.984, 6.782], [4.331, 5.71, 10.532], [8.882, 0.385, 5.21], [7.023, 5.058, 6.426], [10.216, 3.511, 9.879], [2.601, 3.229, 5.945], [3.128, 4.27, 19.944], [7.806, 2.569, 10.667], [2.325, 1.642, 6.046], [2.311, 7.09, 11.174], [7.65, 1.052, 6.056], [1.407, 5.475, 14.719], [9.894, 7.629, 8.561], [3.696, 4.405, 15.361], [5.708, 5.776, 7.014], [1.197, 8.036, 6.285], [9.733, 6.45, 12.575], [0.794, 8.129, 7.883], [0.125, 5.529, 6.731], [5.649, 8.044, 10.49], [8.999, 10.402, 8.31], [2.305, 1.253, 7.649], [6.935, 6.134, 17.175], [0.942, 1.291, 5.303], [7.701, 0.554, 7.608], [5.988, 5.991, 8.601], [3.509, 1.893, 8.556], [6.922, 10.399, 11.039], [8.028, 7.947, 11.382], [2.587, 4.502, 14.228], [0.524, 9.231, 5.433], [6.638, 8.836, 11.558], [2.4, 1.377, 13.975], [10.437, 3.673, 12.449], [8.339, 3.732, 8.379], [2.472, 8.455, 12.035], [3.242, 3.494, 8.565], [4.696, 9.592, 7.122], [5.389, 7.23, 6.352], [7.774, 2.646, 6.003], [4.857, 0.524, 6.421], [4.173, 8.086, 7.03], [8.332, 5.274, 10.609], [3.883, 7.493, 8.523], [3.593, 0.827, 5.437], [8.632, 3.806, 9.94], [3.84, 8.744, 12.706], [9.013, 6.654, 11.182], [1.544, 5.079, 7.391], [6.196, 0.616, 5.522], [8.942, 0.976, 12.443], [1.926, 4.486, 10.78], [10.082, 7.305, 10.122], [0.556, 6.672, 5.664], [9.167, 0.404, 9.859], [0.935, 0.684, 13.752], [10.387, 0.167, 5.79], [2.803, 8.039, 6.169], [2.924, 4.26, 7.16], [8.137, 1.004, 11.014], [10.269, 0.291, 7.4], [4.924, 6.346, 21.2], [8.286, 1.207, 21.804], [5.913, 4.684, 22.818], [4.171, 2.611, 17.378], [1.638, 6.43, 23.795], [5.542, 4.648, 18.623], [9.41, 8.745, 14.219], [8.628, 4.665, 19.759], [5.298, 5.182, 16.251], [0.112, 6.97, 14.33], [3.225, 5.117, 12.869], [8.262, 8.182, 21.903], [9.323, 1.181, 23.573], [4.064, 10.174, 17.608], [0.933, 0.343, 17.321], [5.911, 1.183, 22.826], [8.109, 2.931, 23.92], [2.968, 8.182, 23.757], [6.801, 6.436, 22.2], [1.284, 8.29, 13.164], [9.964, 3.514, 15.924], [1.638, 9.927, 23.799], [3.894, 8.142, 21.946], [6.802, 2.932, 22.201], [1.326, 2.955, 20.012], [8.107, 6.425, 23.916], [6.124, 8.313, 18.562], [9.19, 5.797, 18.157], [5.605, 6.549, 14.929], [7.156, 10.036, 20.218], [9.325, 4.682, 23.56], [3.158, 1.378, 19.77], [4.782, 2.974, 19.191], [2.964, 1.179, 23.746], [-0.114, 2.923, 22.857], [5.986, 1.285, 18.901], [6.801, 9.933, 22.204], [8.318, 4.747, 21.831], [2.563, 6.463, 21.978], [8.107, 9.927, 23.926], [-0.114, 6.429, 22.86], [-0.115, 9.927, 22.868], [5.911, 8.183, 22.827], [0.598, 4.676, 24.633], [3.802, 4.719, 21.886], [3.824, 1.17, 21.945], [5.141, 9.862, 19.26], [8.426, 4.708, 16.528], [5.167, 6.604, 19.072], [8.647, 0.552, 17.955], [9.323, 8.182, 23.569], [8.011, 7.575, 18.132], [2.966, 4.683, 23.745], [0.857, 7.899, 15.95], [1.428, 2.809, 17.99], [2.499, 9.901, 21.974], [8.616, 3.255, 18.189], [3.864, 8.213, 19.836], [2.802, 1.187, 17.354], [4.865, 9.998, 21.324], [0.598, 1.182, 24.642], [10.047, 1.946, 17.336], [7.277, 6.344, 20.015], [7.798, 8.67, 16.418], [10.239, 1.67, 19.78], [1.637, 2.928, 23.793], [0.597, 8.176, 24.64], [4.845, 2.902, 21.354], [8.025, 1.289, 19.654], [8.952, 6.125, 15.201], [7.229, 3.115, 20.257], [2.333, 2.83, 21.917], [6.473, 8.871, 13.156], [3.11, 0.895, 15.333], [3.294, 1.157, 12.638], [1.457, 5.715, 17.597], [6.796, 3.796, 15.855], [9.365, 1.046, 15.604], [1.955, 2.96, 14.102], [0.645, 9.589, 20.002], [3.586, 8.396, 15.255], [10.046, 2.381, 14.006], [0.095, 4.461, 20.09], [4.082, 6.458, 17.429], [6.523, 1.1, 16.064], [9.881, 9.469, 16.349], [9.753, 8.419, 18.288], [7.412, 7.637, 14.599], [10.265, 9.754, 12.61], [1.878, 9.845, 11.234]]}, "run_times": ["melt and quench of 2 cells with the learned potential PET-MAD, 64 runs (162 atoms): 2,057 to 6,083 s each on 4 vCPUs (AMD EPYC, Intel Xeon).", "r²SCAN relaxation in VASP, 128 runs (162 atoms): 1,213 to 7,098 s each on 16 vCPUs (AMD EPYC, Intel Xeon).", "HSE06 single point in VASP, 4 runs (162 atoms): 1,849 to 2,240 s each on 16 vCPUs (AMD EPYC, Intel Xeon)."]}